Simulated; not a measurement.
{"formula": "Ba3CaU2S9", "space_group": "P-3m1", "property": "refractive index and optical absorption", "method": {"name": "r²SCAN+rVV10 by independent particles, moved to HSE06's gap, without excitons, local fields, phonons or spin–orbit coupling", "program": "dft", "known_error": "We have no test on magnets, and in our tests on 54 other crystals with direct gaps over 1.2 eV, it missed the refractive index measured below the gap by 3% on average."}, "notes": ["In a magnet one shift for all transitions is crude, and those within an ion's own shell, which colour many such crystals, are missing. With uranium, spin–orbit coupling could lower the edge by anything from almost nothing to about 1.2 eV, and no value from this spectrum is corrected for that. If p, d or f levels of uranium form a band edge, spin–orbit coupling mixes them, which can brighten a weak or forbidden transition, though not one that parity forbids, and can shrink the spread between polarisations. r²SCAN+rVV10 misplaces the f levels of uranium, so the transitions from or to them are unreliable.", "Spin–orbit coupling, which is left out, splits a partly filled f shell, and may change the gap and this spectrum markedly.", "The onsets share the error of HSE06's gap. We have no test on such magnets, and in our tests on four magnetic dioxides of actinides HSE06 missed the measured gap by 0.3 eV on average.", "The remaining notes are on the crystal's structure and ground state.", "A partly filled 5f shell has several states in r²SCAN, and a calculation can end in one that is up to 0.1 eV per atom above the lowest, with another gap and another ranking of the magnetic orders.", "The ground state's moments on uranium are the spins alone, without the orbital moments that spin–orbit coupling brings. The real moments on uranium, and their order, may be quite different, or they may vanish.", "r²SCAN puts the filled 5f levels of uranium too high and the empty ones too low, so the real gap may be much wider than r²SCAN's.", "With spin–orbit coupling a gap in r²SCAN+rVV10 is usually too narrow, so it needn't be nearer the real one than the gap without.", "r²SCAN+rVV10 can choose the wrong magnetic order, or give one to a crystal that really has none."], "values": {"refractive_index_at_long_wavelengths": 2.47, "electronic_permittivity": 6.1, "refractive_index_at_589_nm": 2.79, "refractive_index_at_589_nm_by_polarisation": {"across c": 2.81, "along c": 2.76}, "birefringence_at_long_wavelengths": 0.004, "birefringence_at_589_nm": 0.052, "abbe_number": null, "onset_of_direct_absorption_at_1_per_μm_eV": 2.35, "onset_above_band_gap_eV": 0.23, "onset_of_direct_absorption_at_10_per_μm_eV": 2.49, "direct_absorption_at_589_nm_per_μm": 0, "efficiency_of_an_ideal_solar_cell_0.5_μm_thick_by_direct_absorption_percent": 14.3}, "structure": {"cell": {"a": 7.33, "c": 9.02}, "sites": [["Ba", "1a", 0, 0, 0], ["Ba", "2d", "1/3", "2/3", 0.3526], ["Ca", "1b", 0, 0, 0.5], ["U", "2d", "1/3", "2/3", 0.8305], ["S", "3e", 0.5, 0, 0], ["S", "6i", 0.1696, 0.8304, 0.6725]], "relaxed_in": "r²SCAN+rVV10", "starting_structure": "a calculated one from the Alexandria database"}, "ground_state": {"method": "r²SCAN+rVV10", "program": "dft", "energy_above_hull_meV_per_atom": 40, "magnetic_order": "antiferromagnetic"}, "notes_on_the_results": {"notes": ["Every transition is moved up by 0.81 eV, which makes the least direct gap 2.13 eV, as in HSE06. That is also its band gap.", "The transition across r²SCAN+rVV10's least direct gap, at Γ, is forbidden or nearly so: its Kane energy 2|p|²/m is under 0.01 eV. The first transition at that point whose mean Kane energy is 1 eV or more lies 2.24 eV higher.", "Some polarisation reaches 1 per μm at 2.34 eV, and at 2.48 eV all of them do, a spread of 0.14 eV. By axis, it is first reached at 2.34 eV across c and 2.48 eV along c.", "Up to 9 eV, the mean ε₂, smoothed by 0.1 eV, has peaks of 4.5 at 2.9 eV, 9.3 at 5.9 eV and 5.6 at 8.3 eV.", "The mean index rises by 0.4069 from 656 to 486 nm, for an Abbe number of 4.4, which doesn't count, since the crystal absorbs at or near those wavelengths.", "Sunlight (AM1.5G) offers 12.0 mA/cm² above the band gap of 2.13 eV, of which a film 500 nm thick on a mirror, with no reflection at its front, absorbs 8.5. With only the radiative loss of a perfect absorber with that gap, a film's efficiency would be 14.3%."]}, "run_times": {"this_property": ["HSE06 single point with band energies, 2 runs (15 atoms, 18 k-points, bands at 2 k-points, spin-polarised): 2.3 to 3.6 min each on 16 vCPUs (Intel Xeon).", "PBEsol+U single point, 6 runs (15 atoms, 9 k-points, spin-polarised): 20 s to 3.1 min each on 4 vCPUs (Intel Xeon), summing to 10 min.", "PBEsol+U search for the lowest filling of the orbitals (15 atoms, 9 k-points, spin-polarised, light settings): 13 s on 4 vCPUs (Intel Xeon).", "r²SCAN+rVV10 single point with independent-particle optics, 2 runs (15 atoms, 100 k-points, spin-polarised): 63 s (1 k-point for the optics, 68 empty bands) and 13 min (119 empty bands, k·p interpolation between the k-points) on 16 vCPUs (Intel Xeon).", "Together these used 6.0 vCPU-hours."]}}